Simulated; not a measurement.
{"formula": "La2Ir3PtP4", "space_group": "P-4m2", "property": "magnetic moments under pressure", "method": {"name": "r²SCAN, from cells of slightly less and more volume with the shape and atoms relaxed, at 0 K", "program": "dft", "known_error": "In our tests of r²SCAN on three strongly magnetic metals, the net moment's fall with pressure was within 12% of the measured one in two of them, but three times too small in YFe₂, and in 29 crystals whose d ln m/d ln V was 1 or more, another meta-GGA found no magnetic order in half, and typically differed by a factor of two in the rest."}, "notes": ["The values leave out spin–orbit coupling.", "The remaining notes are on the crystal's structure and ground state.", "The magnetic orders were compared without spin–orbit coupling, which is strong on Ir, and can change which is lowest."], "caution": "Some of these results are doubtful; see the notes after them.", "values": {"log_moment_slope_with_log_volume": null, "hydrostatic_bulk_modulus_GPa": 173}, "structure": {"cell": {"a": 4.244, "c": 9.602}, "sites": [["La", "2g", 0, 0.5, 0.2572], ["Ir", "1a", 0, 0, 0], ["Ir", "2g", 0, 0.5, 0.609], ["Pt", "1b", 0.5, 0.5, 0], ["P", "1c", 0.5, 0.5, 0.5], ["P", "1d", 0, 0, 0.5], ["P", "2g", 0, 0.5, 0.8588]], "relaxed_in": "r²SCAN", "starting_structure": "a calculated one from the Alexandria database"}, "ground_state": {"method": "r²SCAN", "program": "dft", "energy_above_hull_meV_per_atom": 67, "magnetic_order": "antiferromagnetic"}, "notes_on_the_results": {"notes": ["With 2% less and more volume (steps of 0.02 in ln V), and the shape and atoms relaxed, in the same magnetic order, the pressure changes by +3.64 and −3.30 GPa, which is a bulk modulus of 173 GPa. Each 1% of volume changes a by 0.38% and c by 0.24%.", "The moments are too weak for a slope, at 0.048 μB per atom. From the squeezed cell to the stretched one, the integral of the spin density's size is 0.044, 0.048 and 0.052 μB per atom.", "Its elastic constants didn't settle whether the structure is mechanically stable, and these results are for it with its symmetry kept.", "The remaining notes are on the crystal's structure and ground state.", "DFT often gives a metal weak moments that the real one lacks, so this one's may not be real."]}, "run_times": {"this_property": ["r²SCAN relaxation in a fixed cell, 5 runs (20 atoms, 256 k-points, spin-polarised): from 59 s (4 steps) to 2.2 min (3 steps) on 16 vCPUs, summing to 8.1 min."]}}